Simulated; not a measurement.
{"property": "core-level binding energies and their shifts (XPS)", "surface": "hydroxylated monoclinic HfO₂(-111), with 2.3 terminal OH and 2.3 bridging OH per nm²", "species": "imidazole (imidazole), adsorbed whole. 1 of its N is bonded to 1 Hf of the surface.", "structure_from": "r²SCAN+rVV10 in our DFT code relaxed it, after a search with a learned potential. It's the lowest structure found in which the adsorbate stays whole, and its reactions, which may lead lower, weren't searched for. In that functional it lies at -1.67 eV from the clean slab and the free adsorbate.", "series": ["Core levels after adsorption of aromatic rings on hydroxylated monoclinic HfO₂(-111), with 2.3 terminal OH and 2.3 bridging OH per nm², changing the ring", "Core levels after adsorption of imidazole on hydroxylated crystalline oxides, changing the oxide", "Core levels after adsorption of imidazole on the metals, nitrides and oxides that meet in selective deposition, changing the surface"], "slab": "The slab was cut from the bulk crystal, with 3 trilayers, of which the lowest is held. Water was split on it, at places that were sought with the learned potential PET-MAD and ranked in r²SCAN+rVV10. Its back has the same ending, which is held too. Here its cell has 16 H, 78 O, 36 Hf, 3 C and 2 N in all, on 1.31 nm², which makes 0.76 of the added species per nm². A terminal OH can lean over to bridge two Hf at almost no change of energy, so an adsorbate can move it. On the like face of ZrO₂ every OH is bridging.", "definition": "A binding energy is the energy that takes one electron out of that atom's core shell, with the other electrons relaxed and the nuclei held, as in the main line of an X-ray photoelectron spectrum (XPS). It counts from the clean face's vacuum level, with the substrate's own lines held where they are on the clean face, as spectra are aligned in practice. A measured spectrum counts from the sample's Fermi level, and so lies several eV lower, so it's the distances between the lines here, the substrate's included, that compare with one. A shift is this line less the other, so that a positive one is a higher binding energy. Its initial-state part is the change in the depth of the shell's Kohn–Sham level without a hole, and its final-state part is the rest, which is negative where the hole is better screened. Satellites, multiplets and vibrations are left out.", "method": "Plane-wave PAW DFT in VASP 6.6.1, in r²SCAN, HSE06 and PBEsol, all on that one structure, with a cutoff of 450 eV, real-space projectors, Gaussian smearing of 0.05 eV, the Γ point, and the Coulomb kernel cut off across the vacuum. The PAW files are H, O, Hf_sv_GW, C and N_GW. Each energy is the difference of two self-consistent total energies, with and without the hole (ΔSCF). The hole is spherical and has no spin, and the rest of the core is frozen. The runs have no spin. The electron leaves the slab. Our own classical correction turns the thin slab, with a hole in every cell, into a thick solid with one hole. It treats the hole as a charge in a layered dielectric (after Komsa and Pasquarello, Phys. Rev. Lett. 110, 095505, 2013), whose permittivity is the slab's own answer to a field in r²SCAN. With a hole the bands' fillings are held, with few or no empty bands, so VASP's warnings of too few bands and of their order are expected. The energy is minimised until a step gains under 3 meV, or for at most 16 steps (twice, if those still gain over 30), in PBEsol from the ground state's orbitals, and then in each other functional from the last one's. That aims at the state which grows out of the ground state, though where the hole pulls an empty level down, electrons can drift into it. Charges are Bader's, from critic2, and count the hole's own. They're only a rough guide to a shift, since a hole makes its atom's basin swell, and the border between two atoms of one element moves easily. So a species' gain of Bader electrons overstates what the hole draws from the slab, most of all where its atom is bonded to the surface. A bond here is a distance within about 0.4 Å of the sum of two covalent radii.", "scale": "The calculation gives only differences, so each functional is made to match one measured line of each element, which no shift depends on: N 1s at 405.52 eV in NH3 gas (as given by Jana and Herbert, 2023); C 1s at 290.84 eV in CH4 gas (as given by Wang and Chong, 2025); Hf 4f7/2 at 14.2 eV from the Fermi level in hafnium (as given by the X-Ray Data Booklet), with HSE06 made to match r²SCAN on HfCl4 gas instead; O 1s at 539.9 eV in H2O gas (as given by Ozaki et al., 2016). ", "known_errors": "Our lab check was on OH, water and small molecules on oxides, half of them on TiO₂. r²SCAN missed 14 measured shifts between two lines of one element in one sample by 0.30 eV on average, or 11% of their mean size (HSE06 by 0.31 eV and PBEsol by 0.29 eV), and by 1.1 at most, and had the right sign in 14 of the 14 of 0.2 eV or more. It missed 4 distances between lines of unlike elements by 0.34 eV on average, or 0.16% (HSE06 by 0.26 eV and PBEsol by 0.53 eV), and by 0.5 at most. That met our own marks. It had no case like this one, with such a species on this sort of substrate, so these values' errors may be larger. A transition metal's own line in a compound is less sure: r²SCAN missed 6 measured shifts of Ti, Cr, Fe and Co between gases by 0.45 eV on average, or 18% (HSE06 by 0.30 eV). The scale of Hf is set in a metallic crystal, and carries over to other materials less well. On such scales r²SCAN's binding energies of gases were off from measurements by -0.1 to +0.1 eV for Sn, -1.2 to -0.3 eV for Ti, -1.1 to -0.3 eV for Cr, +0.3 to +0.4 eV for Fe and +0.2 to +0.9 eV for Co (at most 0.3%), and no other element was tested. A distance between such a line and another element's has that error too, and shifts between like compounds should be surer. On the molecules by which we chose the PAW files, r²SCAN's shifts differed on average from those of all-electron PySCF, whose whole core relaxes, by 0.04 eV for N (1%; 8 molecules; 0.02 eV in the final-state part alone), 0.05 eV for C (1%; 10 molecules; 0.03 eV in the final-state part alone), 0.04 eV for Hf (2%; 3 molecules; 0.25 eV in the final-state part alone) and 0.03 eV for O (2%; 8 molecules; 0.05 eV in the final-state part alone). In tests on a few insulators and semiconductors, a line moved by 0.03 eV on average and 0.16 at most with the holes twice as far apart, at the same coverage (21 holes, in PBEsol); by 0.03 eV on average and 0.10 at most with a thicker slab (9 holes, in PBEsol); by 0.01 eV on average and 0.08 at most with a finer k-mesh (15 holes, in PBEsol); by 0.03 eV on average and 0.13 at most with a cutoff of 600 eV and exact projectors (9 holes, in r²SCAN). Between our thin slabs of one compound, the distance of the substrate's own lines from each other varies by up to about 0.4 eV (0.7 in SrTiO₃). No shift of a surface species from a free molecule was checked against measurements, and such a one also has the error of the face's vacuum level. The lines are for this coverage, and include the field of the species in the other cells. In three PBEsol tests outside metals, a quarter of the coverage moved a line by 0.14 to 0.37 eV, or 14 to 27% of the species' change to the vacuum level. A line also depends on its structure: bonds 0.02 Å shorter moved one molecule's Hf 4f by 0.22 eV.", "substrate": {"about": "Its own lines are of a hole on one atom near the clean slab's middle, which is only 5 Å under its outermost atoms, moved by their initial-state shifts to the mean of that element's atoms there.", "binding_energy_eV": {"Hf 4f7/2": {"r²SCAN": 21.33, "HSE06": 21.31, "PBEsol": 20.97}, "O 1s": {"r²SCAN": 535.2, "HSE06": 535.2, "PBEsol": 535.35}}, "standard_deviation_of_those_atoms'_levels_in_r²SCAN_eV": {"Hf": 0.05, "O": 0.21}, "electronic_permittivity_in_the_slab's_middle_in_r²SCAN": 4.5, "change_of_the_vacuum_level_from_the_clean_face's_in_r²SCAN_eV": -1.17}, "lines": [{"line": "N 1s", "atom": "N1", "which_is": "N in imidazole, bonded to 2 C, and to Hf of the surface", "atoms_like_it_with_itself": 1, "bond_lengths_ang": {"C": [1.32, 1.38], "surface Hf": [2.33]}, "height_over_the_clean_face's_outermost_heavy_atom_ang": 0.7, "binding_energy_eV": {"r²SCAN": 405.07, "HSE06": 405.15, "PBEsol": 405.13}, "shifts": [{"from": "free imidazole's N bonded to 2 C", "eV": {"r²SCAN": 0.74, "HSE06": 0.77, "PBEsol": 0.68}, "initial-state_part_in_r²SCAN_eV": 2.19, "final-state_part_in_r²SCAN_eV": -1.45}], "in_r²SCAN": {"bader_charge_without_and_with_the_hole_e": [-1.36, -1.2], "species'_gain_of_bader_electrons_with_the_hole": 0.15, "correction_for_the_hole's_images_already_included_eV": 2.75}}, {"line": "C 1s", "atom": "C2", "which_is": "C in imidazole, bonded to H and 2 N", "atoms_like_it_with_itself": 1, "bond_lengths_ang": {"H": [1.08], "N": [1.32, 1.34]}, "height_over_the_clean_face's_outermost_heavy_atom_ang": 1.2, "binding_energy_eV": {"r²SCAN": 292.26, "HSE06": 292.39, "PBEsol": 292.2}, "shifts": [{"from": "free imidazole's C bonded to H and 2 N", "eV": {"r²SCAN": 0.34, "HSE06": 0.39, "PBEsol": 0.24}, "initial-state_part_in_r²SCAN_eV": 1.68, "final-state_part_in_r²SCAN_eV": -1.34}], "in_r²SCAN": {"bader_charge_without_and_with_the_hole_e": [1.1, -0.19], "species'_gain_of_bader_electrons_with_the_hole": 0.15, "correction_for_the_hole's_images_already_included_eV": 2.78}}, {"line": "N 1s", "atom": "N3", "which_is": "N in imidazole, bonded to H and 2 C", "atoms_like_it_with_itself": 1, "bond_lengths_ang": {"H": [1.01], "C": [1.34, 1.38]}, "height_over_the_clean_face's_outermost_heavy_atom_ang": 2.4, "binding_energy_eV": {"r²SCAN": 407.09, "HSE06": 407.14, "PBEsol": 407.07}, "shifts": [{"from": "free imidazole's N bonded to H and 2 C", "eV": {"r²SCAN": 0.35, "HSE06": 0.38, "PBEsol": 0.27}, "initial-state_part_in_r²SCAN_eV": 1.52, "final-state_part_in_r²SCAN_eV": -1.17}], "in_r²SCAN": {"bader_charge_without_and_with_the_hole_e": [-1.33, -1.25], "species'_gain_of_bader_electrons_with_the_hole": 0.14, "correction_for_the_hole's_images_already_included_eV": 2.85}}, {"line": "C 1s", "atom": "C4", "which_is": "C in imidazole, bonded to H, C and N", "atoms_like_it_with_itself": 1, "bond_lengths_ang": {"H": [1.08], "C": [1.36], "N": [1.38]}, "height_over_the_clean_face's_outermost_heavy_atom_ang": 1.5, "binding_energy_eV": {"r²SCAN": 291.22, "HSE06": 291.29, "PBEsol": 291.24}, "shifts": [{"from": "free imidazole's C bonded to H, C and N (the one at 290.84 eV in r²SCAN, 1.37 and 1.37 Å from its heavy neighbours)", "eV": {"r²SCAN": 0.39, "HSE06": 0.4, "PBEsol": 0.31}, "initial-state_part_in_r²SCAN_eV": 1.58, "final-state_part_in_r²SCAN_eV": -1.19}], "in_r²SCAN": {"bader_charge_without_and_with_the_hole_e": [0.52, -0.78], "species'_gain_of_bader_electrons_with_the_hole": 0.12, "correction_for_the_hole's_images_already_included_eV": 2.84}}, {"line": "C 1s", "atom": "C5", "which_is": "C in imidazole, bonded to H, C and N", "atoms_like_it_with_itself": 1, "bond_lengths_ang": {"H": [1.08], "C": [1.36], "N": [1.38]}, "height_over_the_clean_face's_outermost_heavy_atom_ang": 2.6, "binding_energy_eV": {"r²SCAN": 291.66, "HSE06": 291.73, "PBEsol": 291.68}, "shifts": [{"from": "free imidazole's C bonded to H, C and N (the one at 291.27 eV in r²SCAN, 1.37 and 1.37 Å from its heavy neighbours)", "eV": {"r²SCAN": 0.39, "HSE06": 0.41, "PBEsol": 0.31}, "initial-state_part_in_r²SCAN_eV": 1.53, "final-state_part_in_r²SCAN_eV": -1.14}], "in_r²SCAN": {"bader_charge_without_and_with_the_hole_e": [0.33, -0.76], "species'_gain_of_bader_electrons_with_the_hole": 0.12, "correction_for_the_hole's_images_already_included_eV": 2.87}}, {"line": "Hf 4f7/2", "atom": "Hf6", "which_is": "surface Hf bonded to 6 O, and to N of the species", "atoms_like_it_with_itself": 1, "bond_lengths_ang": {"O": [2.05, 2.08, 2.14, 2.16, 2.22, 2.24], "species N": [2.33]}, "height_over_the_clean_face's_outermost_heavy_atom_ang": -1.6, "binding_energy_eV": {"r²SCAN": 21.5, "HSE06": 21.5, "PBEsol": 21.14}, "shifts": [{"from": "the substrate's own line", "eV": {"r²SCAN": 0.18, "HSE06": 0.19, "PBEsol": 0.17}, "initial-state_part_in_r²SCAN_eV": 0.07, "final-state_part_in_r²SCAN_eV": 0.11}], "in_r²SCAN": {"bader_charge_without_and_with_the_hole_e": [2.67, 2.81], "correction_for_the_hole's_images_already_included_eV": 2.36}}], "agreement_of_the_functionals": {"shifts_whose_sign_they_agree_on": 6, "shifts_whose_sign_they_disagree_on": 0, "their_mean_span": "0.09 eV, or 23% of the shifts' mean size"}, "clean_face's_top_atoms'_binding_energies_in_r²SCAN_eV": ["Hf bonded to 7 O, 1.9 Å deep: 21.28", "Hf bonded to 7 O, 2.2 Å deep: 21.59", "Hf bonded to 6 O, 1.9 Å deep: 21.52"], "structure": {"about": "In Å, with z along the outward normal. The atoms with lines are numbered, and the rest of the species and the slab's nearest atoms follow.", "cell_ang": [[11.87, 0.0, 0.0], [-4.945, 11.033, 0.0], [0.0, 0.0, 25.0]], "atoms": ["N1 0.00 0.00 0.00", "C2 -1.00 0.65 0.57", "N3 -1.31 0.07 1.75", "C4 0.34 -1.03 0.85", "C5 -0.47 -1.00 1.94", "Hf6 0.68 0.11 -2.23", "H 1.14 -1.71 0.59", "H -0.53 -1.62 2.82", "H -2.07 0.36 2.35", "H -1.52 1.50 0.16", "O 1.94 1.68 -2.59", "O 1.68 -0.86 -3.77", "O -1.09 0.14 -3.43", "O 2.45 -0.71 -1.29", "O -0.24 -1.90 -2.06", "O -0.40 2.03 -1.84", "H -1.75 -2.15 -0.16", "H 2.95 0.04 -0.87", "O -3.21 2.99 -1.27", "H -2.70 3.76 -0.92", "Hf -2.18 1.96 -2.90", "Hf 3.42 -1.72 -2.88", "O -3.39 0.37 -2.37", "O -2.58 -2.05 -0.65", "Hf -2.30 -1.48 -2.60", "Hf 0.85 3.52 -2.59", "O 2.21 -3.32 -2.37", "O 0.58 0.69 -5.76"]}, "run_times": ["the ground state of a slab in VASP, in PBEsol and then r²SCAN and then HSE06, with its answer to a field (135 atoms): 3,199 s on 16 vCPUs (AMD EPYC).", "a core hole of a slab in VASP, in PBEsol and then r²SCAN and then HSE06, 6 runs (135 atoms): 2,136 to 3,137 s each on 16 vCPUs (AMD EPYC, Intel Xeon)."]}